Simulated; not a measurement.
{"formula": "LaY7O12", "space_group": "C2/c", "property": "point defect", "of": {"defect": "F on O's site", "site": ["O", "8f", 0.1278, 0.3584, 0.0296]}, "method": {"name": "HSE06 supercell at one k-point, with the atoms held where r²SCAN left them after a search in PBEsol, and corrected for its size", "program": "VASP 6.6.1, with our DFT code for the band gap and the permittivities, and pydefect 0.10.1 for the correction", "known_error": "Twenty donors' levels were 0.13 eV from measured ones on average, but the eight deeper than 0.1 eV were 0.3 off and the worst 1.2."}, "notes": ["Only the nearest neighbours are listed, so longer bonds may be left out.", "The remaining notes are on the crystal's structure and ground state.", "The gap in r²SCAN is typically 20 to 30% too narrow, by our tests."], "caution": "Some of these results are doubtful; see the notes after them.", "structure": {"cell": {"a": 15.083, "b": 10.706, "c": 10.697, "beta": 134.75}, "sites": [["La", "4a", 0, 0, 0], ["Y", "4b", 0, 0.5, 0], ["Y", "4e", 0, 0.2235, 0.25], ["Y", "4e", 0, 0.7151, 0.25], ["Y", "8f", 0.2194, 0.2513, 0.721], ["Y", "8f", 0.2463, 0.4982, 0.5269], ["O", "8f", 0.0967, 0.3718, 0.4577], ["O", "8f", 0.1067, 0.1333, 0.7555], ["O", "8f", 0.1278, 0.3584, 0.0296], ["O", "8f", 0.1333, 0.1453, 0.2381], ["O", "8f", 0.1407, 0.404, 0.7699], ["O", "8f", 0.1463, 0.107, 0.5146]], "relaxed_in": "r²SCAN", "starting_structure": "an ordered model of a disordered alloy, made by putting other elements into a structure from the Materials Project or the Crystallography Open Database and relaxing it with the learned potential PET-OMat"}, "values": {"host_band_gap_eV": 5.57, "stable_charges": [1, 0, -1], "further_charges_may_be_stable": true, "transition_levels": [{"charges": "+1/0", "above_valence_band_eV": 4.87, "below_conduction_band_eV": 0.7}, {"charges": "0/-1", "above_valence_band_eV": 5.55, "below_conduction_band_eV": 0.02}]}, "ground_state": {"method": "r²SCAN", "program": "our DFT code", "energy_above_hull_meV_per_atom": 13, "magnetic_order": "none"}, "notes_on_the_results": {"notes": ["Charges from +1 to −1 were calculated, in a supercell of 80 atoms whose images lie 10.7 Å apart. There, at one mean-value k-point, away from Γ, VASP relaxed eleven defect structures with PBEsol, and then, with r²SCAN, the best at each charge that the defect held. A relaxation stops, often at its first step in the second functional, once it is predicted to gain under 4 meV more in the first or 8 meV in the second, and that gain is counted. One that runs out of steps may have up to 50 meV left. The size correction (after Kumagai and Oba) uses a static permittivity of 13.7 to 13.8 by axis. Of three sites it is on the one that is lowest at a charge of +1, by 0.03 and 0.04 eV in PBEsol. Its other charges were started only there, and on another site its levels may differ. Of the six sites that O has, only three were calculated.", "VASP then ran HSE06 on four of the defect's structures and on the perfect cell, with the atoms held. Those are the states that were stable in r²SCAN or might become so, and the hybrid hasn't tested any other charge. The valence-band top is the perfect cell's highest level, moved by r²SCAN's step from its k-point to the true top, and the gap of 5.6 eV is HSE06's by our DFT code.", "As the Fermi level rises through the gap, the defect's charge goes from +1 to 0, then −1. (+1/0) lies 4.87 eV above the valence-band top and 0.70 eV below the conduction-band bottom. (0/−1) lies 5.55 eV above the valence-band top and 0.02 eV below the conduction-band bottom.", "Counting from the valence-band top, the study from r²SCAN's energies, in the same gap, has (+1/0) at 4.56 eV. That study's energy at a charge of 0 isn't plain r²SCAN's, whose self-interaction tends to spread a carrier. The trapped electron's energy is taken from its orbital, as calculated in the same structure without that carrier. Not all of that study's levels are settled.", "At a charge of +1, it has 4 Y at 2.38 to 2.54 Å and 2 O at 2.84 to 2.88 Å, where O had 4 Y at 2.27 to 2.37 Å and 2 O at 2.89 to 2.94 Å. At a charge of 0, with one unpaired electron and 80% of the atoms' spin on three Y and one La, it has 4 Y at 2.36 to 2.56 Å and 1 O at 2.83 Å, where O had 4 Y at 2.27 to 2.37 Å and 1 O at 2.89 Å. At a charge of −1, it has 4 Y at 2.27 to 2.48 Å and 1 O at 2.74 Å, where O had 4 Y at 2.27 to 2.37 Å and 1 O at 2.94 Å, and lies 0.3 Å off the site.", "With self-interaction taken out, the study in r²SCAN traps an electron 1.01 eV from the conduction-band bottom, at a charge of 0. Methods can differ by half an eV or more on such a carrier, even on one structure.", "Much of the conduction-band bottom lies on La, whose 4f levels r²SCAN misplaces, so the defect's levels are less sure than usual.", "No starting structure put a second electron into the first one's distortion, so a state with two may lie lower than any here, which would deepen its level or add one.", "The level (0/−1) lies so near the conduction-band bottom that the charge −1 may not be stable. HSE06 often makes so wide a gap too narrow, by a few tenths of an eV or, in the widest, by over 2 eV, so levels may lie further from one edge or both than is given, and one just inside the true gap may be missed."]}, "run_times": {"this_property": ["Our DFT code, r²SCAN single point (40 atoms, 24 k-points): 9 s on 16 vCPUs (AMD EPYC).", "Our DFT code, HSE06 single point with band energies (40 atoms, 2×2×2 k-mesh, bands at 3 k-points): 4.6 min on 16 vCPUs (AMD EPYC).", "Our DFT code, r²SCAN single point with band energies (40 atoms, 32 k-points, bands at 4 k-points): 17 s on 16 vCPUs (AMD EPYC).", "Our DFT code, r²SCAN DFPT Γ-point phonons, permittivity and Born charges with their ground state (40 atoms, 24 k-points, further k-points of its own for the field's response): 3.0 min on 16 vCPUs (AMD EPYC).", "pydefect, finite-size charge corrections, 16 runs: 2 to 3 s each on 4 vCPUs, summing to 40 s.", "Its runs, timed or not, include those on the perfect crystal, and the semilocal search for the defect's structures."]}}